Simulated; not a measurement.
{"formula": "Li2YScS4", "space_group": "P2/m", "property": "relaxed structure and formation energy", "method": {"name": "r²SCAN", "program": "dft", "known_error": "On compounds other than oxides and halides in our tests, it missed measured formation enthalpies by 0.06 eV per atom and volumes by 1.6% on average. Its competing phases and elements may have used any of our builds. Put on one zero, their energies agreed within 0.13 meV per atom in nine of ten, but about one magnetic run in fifty ended in another state."}, "notes": ["A learned potential took the relaxation's first steps, and DFT finished it. No distortion of lower symmetry was looked for, except any that an order of spins or orbitals brings, so the crystal may be unstable against one.", "The hull is built from a list of measured and predicted phases of these elements, in the same method. Most of those were relaxed by a learned potential and then loosely by DFT, which in a few left the potential's cell as it was.", "In our tests the cohesive energies of 22 transition metals missed by 0.4 eV per atom on average, and a compound carries its elements' errors in proportion.", "A label such as Li1 counts that element's sites, in the structure's order.", "Our list of phases has no other structure of this formula, so none was compared.", "The gap in r²SCAN is typically 20 to 30% too narrow, by our tests."], "values": {"formation_energy_eV_per_atom": -2.06, "energy_above_hull_meV_per_atom": 13, "cohesive_energy_eV_per_atom": 4.95, "band_gap_eV": 2.06, "gap_is_direct": false, "least_direct_gap_eV": 2.1, "density_g_per_cm3": 2.99, "volume_Å3_per_atom": 19.19, "magnetic_order": "none", "dimensions_of_bonding": 3, "is_polar": false, "nearest_neighbours_Å": {"Sc–S": 2.6, "Li–S": 2.65, "Y–S": 2.7}, "neighbours": {"Li1": "6 S (4 at 2.74 and 2 at 2.75 Å) [LiS₆ octahedron]", "Li2": "6 S at 2.65 Å [LiS₆ octahedron]", "Y": "6 S (4 at 2.70 and 2 at 2.71 Å) [YS₆ octahedron, angles 87 to 93°]", "Sc": "6 S (2 at 2.60 and 4 at 2.62 Å) [ScS₆ octahedron, angles 87 to 93°]", "S1": "1 Sc at 2.60 Å, 3 Li (2 at 2.65 and 1 at 2.75 Å) and 2 Y at 2.70 Å", "S2": "2 Sc at 2.62 Å, 3 Li (1 at 2.65 and 2 at 2.74 Å) and 1 Y at 2.71 Å"}, "shortest_distances_of_other_pairs_Å": {"Li–Y": 3.77, "Li–Sc": 3.77, "Li–Li": 3.8, "Y–Y": 3.8, "Sc–Sc": 3.8, "Y–Sc": 3.8}, "lowest_mixture_of_other_formulas": [{"formula": "LiScS2", "space_group": "R-3m", "share_of_atoms": 0.5, "formation_energy_eV_per_atom": -2.023, "structure_is_from": "the Materials Project"}, {"formula": "LiYS2", "space_group": "R-3m", "share_of_atoms": 0.5, "formation_energy_eV_per_atom": -2.123, "structure_is_from": "the Materials Project"}], "energy_above_that_mixture_meV_per_atom": 13}, "structure": {"cell": {"a": 6.509, "b": 3.802, "c": 6.589, "beta": 109.71}, "sites": [["Li", "1a", 0, 0, 0], ["Li", "1f", 0, 0.5, 0.5], ["Y", "1e", 0.5, 0.5, 0], ["Sc", "1g", 0.5, 0, 0.5], ["S", "2m", 0.2524, 0, 0.7389], ["S", "2n", 0.2584, 0.5, 0.2638]], "relaxed_in": "r²SCAN", "before_relaxation": {"source": "a calculated one from the Alexandria database", "space_group": "P2/m", "cell": {"a": 6.519, "b": 3.809, "c": 6.596, "beta": 109.7}, "sites": [["Li", "1a", 0, 0, 0], ["Li", "1f", 0, 0.5, 0.5], ["Y", "1e", 0.5, 0.5, 0], ["Sc", "1g", 0.5, 0, 0.5], ["S", "2m", 0.2512, 0, 0.7383], ["S", "2n", 0.2573, 0.5, 0.2638]]}}, "notes_on_the_results": {"notes": ["Through its 6 S, Li1 shares edges with 6 Li, 4 Y and 2 Sc, and corners with 6 Sc. Through its 6 S, Li2 shares edges with 6 Li, 2 Y and 4 Sc, and corners with 6 Y. Through its 6 S, Y shares edges with 6 Li, 2 Y and 4 Sc, and corners with 6 Li. Through its 6 S, Sc shares edges with 6 Li, 4 Y and 2 Sc, and corners with 6 Li.", "The formation energy is relative to bcc Li, hcp Y (ferromagnetic in r²SCAN, unlike the real metal; the moments lower that metal by about 40 meV per Y atom), hcp Sc (ferromagnetic in r²SCAN, unlike the real metal; the moments lower that metal by about 40 meV per Sc atom) and orthorhombic S₈.", "No moments survive from a start with parallel spins.", "The band gap is indirect, from a point near k = (0.07, 0.05, −0.15) to the zone-boundary point k = (0.5, 0.5, −0.5). The least direct gap lies at Γ. Here k is in the reciprocal axes of the conventional cell."]}, "run_times": {"relaxation_and_ground_state": ["The learned potential PET-MAD, first guess at the structure, which DFT may not use (8 atoms): 17 s on 4 vCPUs (AMD EPYC).", "r²SCAN single point, 2 runs (8 atoms): 11 s (54 k-points, spin-polarised) and 12 s (250 k-points) on 4 vCPUs (Intel Xeon).", "r²SCAN relaxation (8 atoms, 54 k-points, 5 steps): 12 s on 4 vCPUs (Intel Xeon).", "r²SCAN single point with band energies, 2 runs (8 atoms, 54 k-points): 7 s (bands at 34 k-points) and 10 s (bands at 136 k-points) on 4 vCPUs (Intel Xeon).", "Together these used 4.6 vCPU-minutes."]}}